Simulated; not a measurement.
{"formula": "K2NaScF6", "space_group": "Fm-3m", "property": "spin–orbit splittings at the band edges", "method": {"name": "r²SCAN with spin–orbit coupling", "program": "dft", "known_error": "In our tests on 11 semiconductors with no atom heavier than tellurium, r²SCAN's split-off energies were typically 5% under the measured ones (in Carrier and Wei, arXiv:cond-mat/0403409), while its gaps are usually too narrow, and its spin splittings have had only one test against measurement (Sakano et al., arXiv:1205.3005)."}, "notes": ["The bands, and so the gap, were made self-consistent with spin–orbit coupling, with no atom moved.", "The crystal has an inversion, which with time reversal keeps every level twofold, so no band's spins are split.", "The remaining notes are on the crystal's structure and ground state.", "The gap of a halide in r²SCAN is typically 25 to 35% too narrow, by our tests."], "structure": {"cell": {"a": 8.436}, "sites": [["K", "8c", 0.25, 0.25, 0.25], ["Na", "4a", 0, 0, 0], ["Sc", "4b", 0.5, 0.5, 0.5], ["F", "24e", 0.2622, 0, 0]], "relaxed_in": "r²SCAN", "starting_structure": "a measured one from the Crystallography Open Database"}, "values": {"r²SCAN_gap_without_the_coupling_eV": 7.92, "r²SCAN_gap_with_the_coupling_eV": 7.9, "valence_top_at": "Γ", "conduction_bottom_at": "Γ", "valence_spin_splitting_meV": 0, "valence_spin_splitting_coefficient_α_eV_Å": 0, "conduction_spin_splitting_meV": 0, "conduction_spin_splitting_coefficient_α_eV_Å": 0}, "ground_state": {"method": "r²SCAN", "program": "dft", "energy_above_hull_meV_per_atom": 0, "magnetic_order": "none"}, "notes_on_the_results": {"notes": ["Without the coupling, the valence edge at Γ is a threefold level. With it, the second pair of levels there lies under 1 meV lower than the first, and the third 31 meV lower. The closest fit to one threefold level has a split-off energy of 31 meV. That doesn't count as a value, since without the coupling another level lies only 232 meV beyond it, and may be among those pairs.", "Without the coupling, the conduction edge isn't a threefold level that lies clear of the other bands, so it gets no split-off energy."]}, "run_times": {"this_property": ["r²SCAN+SOC single point with band energies (10 atoms, 4×4×4 k-mesh, with a search for the band edges over many further k-points): 6 s on 16 vCPUs (AMD EPYC)."]}}